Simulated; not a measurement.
{"series": "The ions of M(C2H4)(CO)4, in the gas", "what_changes": "the central atom, M", "about": "These values are gathered from the members' own records, and the series may have further members that aren't given here. A pair of members is compared in the methods that have both. The methods disagree on it if two put it in opposite orders, each by more than any stated margin, and it's otherwise too close to tell if one is within that margin. Signs are counted likewise. A percentage is null where the mean size is within the margin. Agreement between methods doesn't show that they're right.", "quantities": [{"quantity": "the vertical ionisation energy, in eV", "methods_and_checks": ["Single points in PySCF, in a triple-zeta basis with diffuse functions (quadruple zeta for CCSD(T)), on ωB97X-D3(BJ) structures, with a shared spin–orbit shift and, unless the value is vertical, zero-point energy. A member may never have been made. The check that follows covers only the members that are marked as within it. On 24 measured vertical ionisation energies of transition metals' compounds (d⁰ and d¹⁰ halides and oxides, metallocenes and two carbonyls), ωB97M-V is off by a mean of 0.22 eV (2.3%), which passes the limit of 5% that was set beforehand, as do its trends."], "members": [{"member": "Cr(C2H4)(CO)4", "ωB97M-V": 7.61, "PBE0-D3(BJ)": 7.83, "r²SCAN-D4": 8.03, "B2GP-PLYP-D3(BJ)": 8.62}, {"member": "Mo(C2H4)(CO)4", "ωB97M-V": 7.76, "PBE0-D3(BJ)": 7.99, "r²SCAN-D4": 8.09, "B2GP-PLYP-D3(BJ)": 8.11}, {"member": "W(C2H4)(CO)4", "ωB97M-V": 7.75, "PBE0-D3(BJ)": 7.95, "r²SCAN-D4": 8.02, "B2GP-PLYP-D3(BJ)": 8.02}, {"member": "Fe(C2H4)(CO)4", "note": "The double hybrid lies 0.95 eV outside the other functionals' range for this value. Either side may be wrong, as where one determinant describes a species badly. In B2GP-PLYP-D3(BJ), Fe(C2H4)(CO)4⁺ at the neutral's structure slid away from the electronic state that it started in.", "ωB97M-V": 8.05, "PBE0-D3(BJ)": 8.23, "r²SCAN-D4": 8.49, "B2GP-PLYP-D3(BJ)": 9.45}, {"member": "Ru(C2H4)(CO)4", "ωB97M-V": 8.26, "PBE0-D3(BJ)": 8.38, "r²SCAN-D4": 8.44, "B2GP-PLYP-D3(BJ)": 8.61}], "agreement": {"margin": 0.05, "all methods": {"on_each_member's_sign": {"agree": 5, "disagree": 0}, "on_each_pair's_order": {"agree": 5, "disagree": 3, "too_close_to_tell": 2}}, "PBE0-D3(BJ) against ωB97M-V": {"on_each_member's_sign": {"agree": 5, "disagree": 0}, "on_each_pair's_order": {"agree": 9, "disagree": 0, "too_close_to_tell": 1}, "mean_difference": 0.19, "mean_absolute_difference_as_percent_of_the_mean_size": 2.4, "mean_absolute_difference_in_changes_between_members_as_percent_of_their_mean_size": 16.2}, "r²SCAN-D4 against ωB97M-V": {"on_each_member's_sign": {"agree": 5, "disagree": 0}, "on_each_pair's_order": {"agree": 7, "disagree": 0, "too_close_to_tell": 3}, "mean_difference": 0.328, "mean_absolute_difference_as_percent_of_the_mean_size": 4.2, "mean_absolute_difference_in_changes_between_members_as_percent_of_their_mean_size": 41.9}, "B2GP-PLYP-D3(BJ) against ωB97M-V": {"on_each_member's_sign": {"agree": 5, "disagree": 0}, "on_each_pair's_order": {"agree": 5, "disagree": 3, "too_close_to_tell": 2}, "mean_difference": 0.676, "mean_absolute_difference_as_percent_of_the_mean_size": 8.6, "mean_absolute_difference_in_changes_between_members_as_percent_of_their_mean_size": 182.5}}}, {"quantity": "the adiabatic ionisation energy, in eV", "methods_and_checks": ["Single points in PySCF, in a triple-zeta basis with diffuse functions (quadruple zeta for CCSD(T)), on ωB97X-D3(BJ) structures, with a shared spin–orbit shift and, unless the value is vertical, zero-point energy. A member may never have been made. Each ion has the lowest form that any start reached. Other isomers weren't searched for, and may lie lower. The check that follows covers only the members that are marked as within it. On 23 measured adiabatic ionisation energies of transition metals' compounds (small oxides, carbonyls, Cp compounds and three monofluorides), ωB97M-V is off by a mean of 0.22 eV (2.9%), which passes the limit of 5% that was set beforehand, as do its trends."], "members": [{"member": "Cr(C2H4)(CO)4", "note": "The methods disagree on the spin of Cr(C2H4)(CO)4⁺: the doublet is lower in r²SCAN-D4 and B2GP-PLYP-D3(BJ), by up to 0.41 eV. The relaxed Cr(C2H4)(CO)4⁺ is taken as the quartet in every method. ωB97M-V lies 0.51 eV outside the other functionals' range for this value, so the main value is unsure. In smaller compounds of transition metals where it did so, CCSD(T) usually lay towards the others. Its own record has more doubts.", "ωB97M-V": 6.96, "PBE0-D3(BJ)": 7.47, "r²SCAN-D4": 8.07, "B2GP-PLYP-D3(BJ)": 8.85}, {"member": "Mo(C2H4)(CO)4", "note": "ωB97M-V lies 0.37 eV outside the other functionals' range for this value, so the main value is unsure. In smaller compounds of transition metals where it did so, CCSD(T) usually lay towards the others.", "ωB97M-V": 7.42, "PBE0-D3(BJ)": 7.79, "r²SCAN-D4": 7.94, "B2GP-PLYP-D3(BJ)": 7.92}, {"member": "W(C2H4)(CO)4", "ωB97M-V": 7.54, "PBE0-D3(BJ)": 7.84, "r²SCAN-D4": 7.97, "B2GP-PLYP-D3(BJ)": 7.91}, {"member": "Fe(C2H4)(CO)4", "note": "The double hybrid lies 1.02 eV outside the other functionals' range for this value. Either side may be wrong, as where one determinant describes a species badly. ", "ωB97M-V": 7.12, "PBE0-D3(BJ)": 7.42, "r²SCAN-D4": 7.86, "B2GP-PLYP-D3(BJ)": 8.88}, {"member": "Ru(C2H4)(CO)4", "ωB97M-V": 7.37, "PBE0-D3(BJ)": 7.52, "r²SCAN-D4": 7.65, "B2GP-PLYP-D3(BJ)": 7.74}], "agreement": {"margin": 0.05, "all methods": {"on_each_member's_sign": {"agree": 5, "disagree": 0}, "on_each_pair's_order": {"agree": 1, "disagree": 7, "too_close_to_tell": 2}}, "PBE0-D3(BJ) against ωB97M-V": {"on_each_member's_sign": {"agree": 5, "disagree": 0}, "on_each_pair's_order": {"agree": 6, "disagree": 0, "too_close_to_tell": 4}, "mean_difference": 0.326, "mean_absolute_difference_as_percent_of_the_mean_size": 4.5, "mean_absolute_difference_in_changes_between_members_as_percent_of_their_mean_size": 54.1}, "r²SCAN-D4 against ωB97M-V": {"on_each_member's_sign": {"agree": 5, "disagree": 0}, "on_each_pair's_order": {"agree": 3, "disagree": 5, "too_close_to_tell": 2}, "mean_difference": 0.616, "mean_absolute_difference_as_percent_of_the_mean_size": 8.5, "mean_absolute_difference_in_changes_between_members_as_percent_of_their_mean_size": 134.9}, "B2GP-PLYP-D3(BJ) against ωB97M-V": {"on_each_member's_sign": {"agree": 5, "disagree": 0}, "on_each_pair's_order": {"agree": 1, "disagree": 6, "too_close_to_tell": 3}, "mean_difference": 0.978, "mean_absolute_difference_as_percent_of_the_mean_size": 13.4, "mean_absolute_difference_in_changes_between_members_as_percent_of_their_mean_size": 303.4}}}, {"quantity": "the adiabatic electron affinity, in eV", "methods_and_checks": ["Single points in PySCF, in a triple-zeta basis with diffuse functions (quadruple zeta for CCSD(T)), on ωB97X-D3(BJ) structures, with a shared spin–orbit shift and, unless the value is vertical, zero-point energy. A member may never have been made. Each ion has the lowest form that any start reached. Other isomers weren't searched for, and may lie lower. The check that follows covers only the members that are marked as within it. On 36 measured adiabatic electron affinities of transition metals' compounds (mostly oxides and carbonyls, with only two halides), ωB97M-V is off by a mean of 0.20 eV (9.8%), which passes the limit of 12% that was set beforehand, as do its trends."], "members": [{"member": "Cr(C2H4)(CO)4", "note": "In the reference determinant of B2GP-PLYP-D3(BJ), Cr(C2H4)(CO)4⁻ is a mixture of spins (⟨S²⟩ is 1.09, against 0.75 for a pure doublet), which makes B2GP-PLYP-D3(BJ) less sure.", "ωB97M-V": 1.4, "PBE0-D3(BJ)": 1.64, "r²SCAN-D4": 1.83, "B2GP-PLYP-D3(BJ)": 1.19}, {"member": "Mo(C2H4)(CO)4", "ωB97M-V": 1.45, "PBE0-D3(BJ)": 1.64, "r²SCAN-D4": 1.78, "B2GP-PLYP-D3(BJ)": 1.63}, {"member": "W(C2H4)(CO)4", "ωB97M-V": 1.6, "PBE0-D3(BJ)": 1.76, "r²SCAN-D4": 1.86, "B2GP-PLYP-D3(BJ)": 1.72}, {"member": "Fe(C2H4)(CO)4", "note": "Fe(C2H4)(CO)4⁻ has 2 stretched or broken Fe–C bonds (4.20, 4.90 Å). Without the long bonds, its pieces are C4FeO4 (Hirshfeld charge -0.95) and C2H4 (Hirshfeld charge -0.05). So this value isn't comparable with an intact ion's. The double hybrid lies 1.37 eV outside the other functionals' range for this value. Either side may be wrong, as where one determinant describes a species badly. In the reference determinant of B2GP-PLYP-D3(BJ), Fe(C2H4)(CO)4⁻ is a mixture of spins (⟨S²⟩ is 1.76, against 0.75 for a pure doublet), which makes B2GP-PLYP-D3(BJ) less sure.", "ωB97M-V": 0.93, "PBE0-D3(BJ)": 1.16, "r²SCAN-D4": 1.33, "B2GP-PLYP-D3(BJ)": -0.44}, {"member": "Ru(C2H4)(CO)4", "note": "Ru(C2H4)(CO)4⁻ has 2 stretched or broken Ru–C bonds (4.10, 4.73 Å). Without the long bonds, its pieces are C4O4Ru (Hirshfeld charge -0.94) and C2H4 (Hirshfeld charge -0.06). So this value isn't comparable with an intact ion's.", "ωB97M-V": 0.56, "PBE0-D3(BJ)": 0.82, "r²SCAN-D4": 0.99, "B2GP-PLYP-D3(BJ)": 0.84}], "agreement": {"margin": 0.05, "all methods": {"on_each_member's_sign": {"agree": 4, "disagree": 1}, "on_each_pair's_order": {"agree": 7, "disagree": 1, "too_close_to_tell": 2}}, "PBE0-D3(BJ) against ωB97M-V": {"on_each_member's_sign": {"agree": 5, "disagree": 0}, "on_each_pair's_order": {"agree": 9, "disagree": 0, "too_close_to_tell": 1}, "mean_difference": 0.216, "mean_absolute_difference_as_percent_of_the_mean_size": 18.2, "mean_absolute_difference_in_changes_between_members_as_percent_of_their_mean_size": 9.6}, "r²SCAN-D4 against ωB97M-V": {"on_each_member's_sign": {"agree": 5, "disagree": 0}, "on_each_pair's_order": {"agree": 8, "disagree": 0, "too_close_to_tell": 2}, "mean_difference": 0.37, "mean_absolute_difference_as_percent_of_the_mean_size": 31.1, "mean_absolute_difference_in_changes_between_members_as_percent_of_their_mean_size": 16.9}, "B2GP-PLYP-D3(BJ) against ωB97M-V": {"on_each_member's_sign": {"agree": 4, "disagree": 1}, "on_each_pair's_order": {"agree": 8, "disagree": 1, "too_close_to_tell": 1}, "mean_difference": -0.2, "mean_absolute_difference_as_percent_of_the_mean_size": 36.4, "mean_absolute_difference_in_changes_between_members_as_percent_of_their_mean_size": 141.9}}}, {"quantity": "the peak of the total cross section for ionisation by electrons, in Å²", "methods_and_checks": ["The binary-encounter-Bethe (BEB) model, on PySCF's Hartree–Fock orbitals with its threshold moved to DFT's ionisation energy, or on G₀W₀'s levels from ωB97X-D3(BJ). Both have core potentials beyond Ne. On 1 measured peak cross section of a transition metal's compound, BEB on Hartree–Fock's levels is off by 0.30 Å² (2.0%), but that is too few to judge."], "members": [{"member": "Cr(C2H4)(CO)4", "BEB on Hartree–Fock's levels": 18.6, "BEB on G₀W₀'s levels": 22.1}, {"member": "Mo(C2H4)(CO)4", "BEB on Hartree–Fock's levels": 20.5, "BEB on G₀W₀'s levels": 24.0}, {"member": "W(C2H4)(CO)4", "BEB on Hartree–Fock's levels": 20.4, "BEB on G₀W₀'s levels": 23.9}, {"member": "Fe(C2H4)(CO)4", "BEB on Hartree–Fock's levels": 17.5, "BEB on G₀W₀'s levels": 21.4}, {"member": "Ru(C2H4)(CO)4", "BEB on Hartree–Fock's levels": 19.8, "BEB on G₀W₀'s levels": 23.6}], "agreement": {"BEB on G₀W₀'s levels against BEB on Hartree–Fock's levels": {"on_each_member's_sign": {"agree": 5, "disagree": 0}, "on_each_pair's_order": {"agree": 10, "disagree": 0}, "mean_difference": 3.64, "mean_absolute_difference_as_percent_of_the_mean_size": 18.8, "mean_absolute_difference_in_changes_between_members_as_percent_of_their_mean_size": 14.1}}}, {"quantity": "the mean static electronic polarisability, in Å³", "methods_and_checks": ["ωB97M-V without its VV10 term, in PySCF, with all electrons in x2c-TZVPPall and diffuse functions. The polarisability is the electronic part alone, from the dipole in small static fields. The check that follows covers only the members that are marked as within it. On 16 measured polarisabilities (of hydrides, halides, three metallocenes and OsO4), ωB97M-V is off by a mean of 0.31 Å³ (3.6%), which passes the limit of 6% that was set beforehand, as do its trends."], "members": [{"member": "Cr(C2H4)(CO)4", "ωB97M-V": 18.0}, {"member": "Mo(C2H4)(CO)4", "ωB97M-V": 20.0}, {"member": "W(C2H4)(CO)4", "ωB97M-V": 20.6}, {"member": "Fe(C2H4)(CO)4", "ωB97M-V": 16.6}, {"member": "Ru(C2H4)(CO)4", "ωB97M-V": 18.0}]}]}